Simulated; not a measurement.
{"case": "Mg in place of In at the interface of Au(001) on InP(001)", "method": "The results below are calculated by density functional theory, and not measured. Each follows the name of its functional. The learned potential PET-MAD relaxed 54 starting structures. From its lowest and displacements of the best, r²SCAN in our DFT code (PAW, 500 eV, Gaussian smearing of 0.1 eV) relaxed 12 to 0.02 eV/Å on a shifted 3×3 k-mesh, and gave the listed sites' values on 5×5. The slab has a dipole correction. Its two ends are held, at the distance that PET-MAD's relaxation or else the clean cell gave, unless r²SCAN's stress across it was over 0.3 GPa and so reset that. HSE06, also in our DFT code, ran on the whole cell at r²SCAN's structures. Its value is its difference from r²SCAN on 3×3, added to r²SCAN's. Taking that on 2×2 instead moves the energies and shifts that are given by up to 0.02 eV. For 2 of HSE06's sites our DFT code warned that a state with a gap or unpaired electrons might lie lower, which wasn't pursued. Band edges are the bulk crystal's in the same functional, placed in the cell by the potential at its atoms. For the lower density, only each region's lowest site, and any undistorted rival of a distorted one, were relaxed again by r²SCAN in a wider cell, with spin where they had it and values on 3×3. The meshes leave a change of under about 0.03 eV between the densities unresolved. A site has spin only where a moment is given. Nothing has spin–orbit coupling.", "check_against_measurements": "Too few measurements were found to check this method on compounds: r²SCAN missed 5 measured shifts of the barrier, all but one by hydrogen at an unknown density, by 0.06 eV (root mean square), against 0.14 eV for guessing no change. At contacts on Si and Ge the same method failed its checks of both segregation energies and shifts. No measurement tested a segregation or partition energy at a contact on a compound, which site is lowest, the barriers themselves, or any value in HSE06 or at the lower density.", "numerical_checks": "In 24 cases at contacts, r²SCAN single points in VASP came within 0.08 eV of our DFT code's for one segregation energy each and any shift, and a finer k-mesh moved those by up to 0.04 eV. A longer search found no lower site for that energy but for a form of Se in Si that only a dense sheet can take. A slab thinner by a fifth moved four dopants' energies at one contact by up to 0.07 eV from the semiconductor's interior and 0.13 eV from the metal's.", "limits": "This is one ordered interface at 0 K, with one dopant atom in each cell. It has no steps, dislocations, vacancies, clusters or second phases, which can dominate a real sample, and nothing tests whether so much of the dopant would dissolve.", "interface": "Calculated figures here are r²SCAN's, unless another method is named. Au (fcc, space group Fm-3m, with a = 4.12 Å before straining) is laid with its (001) face on InP(001), and its [1 0 0] direction along the semiconductor's [1 1 0]. The semiconductor has r²SCAN's own lattice, and the contact is strained to fit it, by +1.3% both along that direction and across it. This orientation was picked because it fits a small cell, and needn't be the one in which a real film grows. The InP ends in a plane of 4 In. The next plane has 8 Au, and the one over it 8 Au. The bonds from the semiconductor to the contact, up to 1.2 times the sum of the covalent radii, are 16 In–Au of 2.78 to 2.93 Å. The slab has 28 Å of the semiconductor under 14 Å of the contact. The contact's far face is held on the strained crystal's sites, and is bare. Hydrogen closes 6 of the 8 bonds of the semiconductor's far face, and lone pairs fill the rest. The learned potential PET-MAD searched over where each crystal ends and how the two lie, with single atoms of Au added or removed, and r²SCAN relaxed 10 of its lowest structures. The lowest of those was taken, with chemical potentials in the middle of their range. Short anneals with that potential then found no lower arrangement of the same atoms. The search may have missed a lower structure, and kept only abrupt ones, so any mixing or further reaction of the two crystals is left out. The structure wasn't compared with a measured one.", "definitions": "The segregation energy is that of the cell with Mg on the lowest site found at the interface, less that with it on the lowest found in one side's interior, both in place of In. It is negative where the dopant prefers the interface, which reaches from about 4.2 Å under the boundary to 4.1 Å over it. The boundary is the height at which InP, below, meets Au. The energies in sites count from that lowest site at the interface. Every cell is neutral and has one dopant, so in an interior too the dopants form a sheet. Its carriers can pass to the other side, 1 to 2 nm away, so that reference isn't a bulk crystal's at a set Fermi level. The shift is the doped cell's barrier for electrons less the clean cell's, from the electrostatic potential at the deep atoms of each side, so that it includes any band bending in the first 1 to 2 nm. The barrier for holes changes by as much the other way. A barrier lies between the Fermi level and a band edge of bulk InP, and is negative where the Fermi level is in that band. It wasn't tried in place of P or Au or as an interstitial, where it may lie lower.", "warnings": ["Some of these results are doubtful; see the notes after them."], "dopant_density_in_1e14_per_cm2": 1.43, "segregation_energy_eV": {"from the interior of InP": {"r2SCAN": -0.75, "HSE06": null}}, "electron_barrier_shift_eV": {"r2SCAN": 0.17, "HSE06": 0.16}, "lowest_site_at_the_interface": {"relaxed_in": "r2SCAN", "place": "the first atomic layer of InP", "sort": "in place of In", "height_over_the_boundary_A": -1.0, "neighbours": "2 P at 2.53 Å and 4 Au at 2.78 to 2.84 Å", "replaces_atom": 74}, "barriers_eV": {"r2SCAN": {"clean": {"for electrons": 0.35, "for holes": 0.68}, "doped": {"for electrons": 0.52, "for holes": 0.51}}, "HSE06": {"clean": {"for electrons": 0.46, "for holes": 0.89}, "doped": {"for electrons": 0.62, "for holes": 0.73}}}, "at_a_lower_density_in_r2SCAN": {"dopant_density_in_1e14_per_cm2": 0.72, "segregation_energy_eV": {"from the interior of InP": -0.56}, "electron_barrier_shift_eV": 0.09, "neighbours_at_the_interface": "2 P at 2.54 Å and 4 Au at 2.80 to 2.85 Å"}, "sites": [{"relaxed_in": "r2SCAN", "place": "the interior of InP", "sort": "in place of In", "height_over_the_boundary_A": -15.8, "neighbours": "4 P at 2.52 to 2.53 Å", "replaces_atom": 37, "counts_as_the_interface": false, "energy_eV": {"r2SCAN": 0.75, "HSE06": null}, "raises_the_upper_ends_levels_against_the_lowers_by_eV": {"r2SCAN": -0.75}}, {"relaxed_in": "r2SCAN", "place": "the seventh atomic layer of InP", "sort": "in place of In", "height_over_the_boundary_A": -9.9, "neighbours": "4 P at 2.52 to 2.53 Å", "replaces_atom": 41, "counts_as_the_interface": false, "energy_eV": {"r2SCAN": 0.59}, "raises_the_upper_ends_levels_against_the_lowers_by_eV": {"r2SCAN": -0.69}}, {"relaxed_in": "r2SCAN", "place": "the third atomic layer of InP", "sort": "in place of In", "height_over_the_boundary_A": -4.0, "neighbours": "4 P at 2.51 to 2.54 Å", "replaces_atom": 72, "counts_as_the_interface": true, "energy_eV": {"r2SCAN": 0.2, "HSE06": 0.26}, "electron_barrier_shift_eV": {"r2SCAN": 0.54, "HSE06": 0.58}}, {"relaxed_in": "r2SCAN", "place": "the first atomic layer of InP", "sort": "in place of In", "height_over_the_boundary_A": -1.0, "neighbours": "2 P at 2.53 Å and 4 Au at 2.78 to 2.84 Å", "replaces_atom": 74, "counts_as_the_interface": true, "energy_eV": {"r2SCAN": 0.0, "HSE06": 0.0}, "electron_barrier_shift_eV": {"r2SCAN": 0.17, "HSE06": 0.16}}], "change_in_an_electrons_potential_energy": {"about": "In r²SCAN, with the dopant on that lowest site: the median over the other atoms in slices of 4 Å, against the deep atoms of InP.", "height_over_the_boundary_A": [-29, -26, -22, -18, -14, -10, -6, -2, 2, 6, 10, 14], "eV": [0.0, 0.0, 0.0, 0.0, 0.0, 0.0, 0.0, 0.01, -0.17, -0.17, -0.17, -0.17]}, "why_null": ["For HSE06's segregation energy from InP and an energy in sites: a run gave no sound result."], "structures": {"about": "Cartesian positions in Å, both relaxed in r²SCAN. The doped one has the lowest site at the interface, and began from PET-MAD's relaxed structure. Atoms count from 1.", "cell": [[8.3535, 0.0, 0.0], [0.0, 8.3535, 0.0], [0.0, 0.0, 58.1638]], "boundary_z": 36.5, "held_atoms": [1, 2, 8, 9, 15, 16, 22, 23, 29, 30, 31, 32, 33, 34, 114, 115, 119, 120, 124, 125, 129, 130, 134, 135, 139, 140, 144, 145, 149, 150], "clean": ["P 4.171 6.384 7.728", "In 6.073 2.080 9.005", "P 6.258 4.172 10.475", "In 8.348 0.027 11.955", "P 8.349 2.090 13.452", "In 2.071 6.266 14.910", "P 2.084 0.001 16.388", "P 4.171 1.966 7.344", "In 6.446 6.257 9.005", "P 6.262 8.349 10.475", "In 8.348 4.154 11.955", "P 8.349 6.267 13.412", "In 2.096 2.089 14.910", "P 2.084 4.177 16.387", "P 8.348 6.140 7.344", "In 2.270 2.080 9.005", "P 2.085 4.172 10.475", "In 4.172 8.331 11.954", "P 4.172 2.090 13.412", "In 6.273 6.266 14.910", "P 6.261 0.001 16.388", "P 8.348 2.206 7.728", "In 1.896 6.257 9.005", "P 2.082 8.349 10.475", "In 4.172 4.204 11.955", "P 4.172 6.267 13.452", "In 6.248 2.089 14.910", "P 6.261 4.177 16.388", "H 4.171 7.615 7.033", "H 4.171 5.523 6.611", "H 4.171 3.371 7.124", "H 8.348 7.545 7.121", "H 8.348 3.435 7.030", "H 8.348 1.341 6.614", "In 4.173 4.180 17.865", "P 4.173 6.265 19.346", "In 6.260 2.088 20.821", "P 6.262 4.176 22.299", "In 8.350 -0.001 23.777", "P 8.350 2.087 25.255", "In 2.085 6.263 26.733", "P 2.086 -0.002 28.211", "In 4.174 4.174 29.689", "In 4.173 8.350 17.865", "P 4.173 2.088 19.341", "In 6.263 6.264 20.821", "P 6.262 -0.001 22.299", "In 8.350 4.175 23.777", "P 8.350 6.264 25.255", "In 2.086 2.086 26.733", "P 2.086 4.175 28.211", "In 4.174 -0.003 29.689", "In 8.349 4.174 17.865", "P 8.350 6.265 19.341", "In 2.086 2.088 20.821", "P 2.085 4.176 22.299", "In 4.173 -0.002 23.777", "P 4.174 2.087 25.255", "In 6.262 6.263 26.733", "P 6.262 -0.002 28.211", "In 8.351 4.174 29.689", "In 8.349 0.003 17.865", "P 8.350 2.088 19.346", "In 2.083 6.264 20.821", "P 2.085 -0.001 22.299", "In 4.173 4.176 23.777", "P 4.174 6.264 25.255", "In 6.262 2.086 26.733", "P 6.262 4.175 28.211", "In 8.351 -0.003 29.689", "P 8.351 6.262 31.167", "In 2.086 2.085 32.646", "P 2.086 4.173 34.131", "In 4.175 8.349 35.672", "P 4.174 6.262 31.167", "In 6.263 2.085 32.646", "P 6.263 4.174 34.131", "In 8.351 8.350 35.672", "Au 2.087 8.349 37.694", "Au -0.001 8.348 39.647", "Au 6.264 8.348 41.641", "Au -0.001 2.084 37.509", "Au 6.264 2.083 39.666", "Au 4.176 2.083 41.650", "Au 6.264 8.349 37.694", "Au 4.176 8.348 39.647", "Au 2.088 8.348 41.641", "Au 4.175 2.084 37.509", "Au 2.087 2.083 39.666", "Au -0.001 2.083 41.650", "P 8.351 2.086 31.167", "In 2.086 6.262 32.646", "P 2.086 8.350 34.131", "In 4.175 4.173 35.672", "P 4.174 2.086 31.167", "In 6.263 6.262 32.646", "P 6.263 8.350 34.131", "In 8.352 4.173 35.672", "Au 2.087 4.172 37.694", "Au -0.001 4.172 39.647", "Au 6.264 4.171 41.641", "Au -0.001 6.261 37.509", "Au 6.264 6.260 39.666", "Au 4.176 6.259 41.650", "Au 6.264 4.172 37.694", "Au 4.176 4.172 39.647", "Au 2.088 4.171 41.641", "Au 4.175 6.261 37.509", "Au 2.087 6.260 39.666", "Au -0.001 6.259 41.650", "Au 2.088 2.082 43.654", "Au 0.000 2.081 45.658", "Au 6.265 2.080 47.652", "Au 4.174 2.080 49.652", "Au 2.064 2.080 51.664", "Au 0.000 8.347 43.646", "Au 6.265 8.346 45.652", "Au 4.177 8.346 47.648", "Au 2.086 8.345 49.652", "Au 8.330 8.345 51.664", "Au 2.088 6.259 43.654", "Au 0.000 6.258 45.658", "Au 6.265 6.257 47.652", "Au 4.174 6.256 49.652", "Au 2.064 6.256 51.664", "Au 0.000 4.170 43.646", "Au 6.265 4.170 45.652", "Au 4.177 4.169 47.648", "Au 2.086 4.168 49.652", "Au 8.330 4.168 51.664", "Au 6.265 2.082 43.654", "Au 4.177 2.081 45.658", "Au 2.088 2.080 47.652", "Au 8.351 2.080 49.652", "Au 6.241 2.080 51.664", "Au 4.176 8.347 43.646", "Au 2.089 8.346 45.652", "Au 0.000 8.346 47.648", "Au 6.262 8.345 49.652", "Au 4.153 8.345 51.664", "Au 6.265 6.259 43.654", "Au 4.177 6.258 45.658", "Au 2.088 6.257 47.652", "Au 8.351 6.256 49.652", "Au 6.241 6.256 51.664", "Au 4.176 4.170 43.646", "Au 2.089 4.170 45.652", "Au 0.000 4.169 47.648", "Au 6.262 4.168 49.652", "Au 4.153 4.168 51.664"], "doped": ["P 4.171 6.384 7.800", "In 6.073 2.080 9.077", "P 6.259 4.172 10.546", "In 8.349 0.027 12.024", "P 8.349 2.091 13.520", "In 2.072 6.266 14.976", "P 2.084 0.001 16.453", "P 4.171 1.966 7.415", "In 6.446 6.257 9.077", "P 6.262 8.349 10.546", "In 8.349 4.155 12.024", "P 8.349 6.267 13.480", "In 2.097 2.090 14.976", "P 2.085 4.178 16.453", "P 8.348 6.140 7.415", "In 2.270 2.080 9.077", "P 2.085 4.172 10.546", "In 4.172 8.331 12.024", "P 4.172 2.090 13.480", "In 6.273 6.266 14.976", "P 6.261 0.001 16.453", "P 8.348 2.206 7.800", "In 1.896 6.257 9.077", "P 2.082 8.349 10.546", "In 4.172 4.204 12.024", "P 4.172 6.267 13.520", "In 6.248 2.089 14.976", "P 6.261 4.178 16.453", "H 4.171 7.615 7.104", "H 4.171 5.523 6.683", "H 4.171 3.371 7.196", "H 8.348 7.545 7.193", "H 8.348 3.435 7.101", "H 8.348 1.341 6.686", "In 4.173 4.181 17.930", "P 4.173 6.266 19.409", "In 6.260 2.088 20.883", "P 6.263 4.177 22.360", "In 8.351 0.000 23.838", "P 8.351 2.088 25.316", "In 2.088 6.264 26.792", "P 2.088 -0.001 28.268", "In 4.175 4.175 29.752", "In 4.173 8.351 17.930", "P 4.173 2.089 19.404", "In 6.264 6.265 20.883", "P 6.263 0.000 22.360", "In 8.351 4.176 23.838", "P 8.352 6.264 25.315", "In 2.088 2.087 26.791", "P 2.091 4.175 28.267", "In 4.176 -0.001 29.747", "In 8.350 4.174 17.929", "P 8.350 6.265 19.403", "In 2.086 2.089 20.883", "P 2.085 4.177 22.360", "In 4.174 -0.001 23.836", "P 4.175 2.087 25.312", "In 6.262 6.265 26.791", "P 6.263 -0.001 28.268", "In 8.352 4.175 29.737", "In 8.350 0.004 17.930", "P 8.350 2.089 19.409", "In 2.083 6.265 20.883", "P 2.085 0.000 22.360", "In 4.174 4.177 23.837", "P 4.174 6.265 25.313", "In 6.262 2.088 26.792", "P 6.260 4.177 28.268", "In 8.353 -0.001 29.744", "P 8.353 6.259 31.214", "In 2.079 2.054 32.698", "P 2.092 4.173 34.161", "Mg 4.177 8.352 35.686", "P 4.175 6.265 31.227", "In 6.273 2.056 32.699", "P 6.263 4.176 34.160", "In 8.352 8.352 35.615", "Au 2.109 8.350 37.636", "Au 0.000 8.350 39.620", "Au 6.260 8.349 41.627", "Au -0.001 2.069 37.507", "Au 6.278 2.079 39.654", "Au 4.177 2.069 41.647", "Au 6.243 8.349 37.637", "Au 4.177 8.350 39.613", "Au 2.094 8.349 41.627", "Au 4.178 2.061 37.546", "Au 2.076 2.079 39.653", "Au 0.000 2.077 41.646", "P 8.352 2.092 31.214", "In 2.079 6.294 32.700", "P 2.124 8.350 34.201", "In 4.177 4.174 35.698", "P 4.176 2.086 31.227", "In 6.272 6.296 32.698", "P 6.227 8.353 34.200", "In 8.353 4.173 35.679", "Au 2.102 4.173 37.695", "Au 0.000 4.173 39.637", "Au 6.269 4.173 41.631", "Au 0.001 6.279 37.506", "Au 6.278 6.267 39.654", "Au 4.177 6.276 41.646", "Au 6.252 4.175 37.695", "Au 4.177 4.173 39.676", "Au 2.085 4.172 41.631", "Au 4.176 6.287 37.547", "Au 2.076 6.267 39.653", "Au 0.001 6.268 41.645", "Au 2.088 2.083 43.647", "Au 0.001 2.082 45.657", "Au 6.264 2.081 47.650", "Au 4.174 2.080 49.652", "Au 2.064 2.080 51.664", "Au 0.001 8.348 43.640", "Au 6.268 8.347 45.649", "Au 4.177 8.346 47.648", "Au 2.086 8.345 49.652", "Au 8.330 8.345 51.664", "Au 2.088 6.259 43.648", "Au 0.001 6.259 45.657", "Au 6.264 6.258 47.650", "Au 4.174 6.257 49.652", "Au 2.064 6.257 51.664", "Au 0.001 4.171 43.641", "Au 6.266 4.171 45.649", "Au 4.177 4.169 47.647", "Au 2.086 4.168 49.652", "Au 8.330 4.168 51.664", "Au 6.267 2.083 43.647", "Au 4.178 2.084 45.654", "Au 2.091 2.081 47.650", "Au 8.351 2.080 49.652", "Au 6.241 2.080 51.664", "Au 4.177 8.348 43.651", "Au 2.087 8.347 45.649", "Au 0.000 8.346 47.649", "Au 6.262 8.345 49.652", "Au 4.153 8.345 51.664", "Au 6.267 6.260 43.647", "Au 4.178 6.257 45.654", "Au 2.091 6.258 47.650", "Au 8.351 6.257 49.652", "Au 6.241 6.257 51.664", "Au 4.177 4.172 43.634", "Au 2.089 4.170 45.649", "Au 0.000 4.169 47.648", "Au 6.262 4.168 49.652", "Au 4.153 4.168 51.664"]}, "notes_on_the_results": {"warnings": ["In r²SCAN a site about halfway to the interior of InP differs from the like site there by −0.16 eV, so that reference depends on its depth or its neighbours.", "In r²SCAN the segregation energy from InP changes by +0.19 eV at the lower density, so the main value isn't a lone dopant's."]}, "run_times": ["r²SCAN relaxation in our DFT code, 14 runs (150 atoms): 452 to 964 s each on 16 vCPUs (AMD EPYC, Intel Xeon).", "search of the dopant's sites with the learned potential PET-MAD (150 atoms): 199 s on 16 vCPUs (AMD EPYC).", "r²SCAN single point in our DFT code, 13 runs (150 atoms): 125 to 1,281 s each on 16 vCPUs (AMD EPYC).", "r²SCAN single point in our DFT code, 5 runs (150 to 300 atoms): 284 to 640 s each on 32 vCPUs (AMD EPYC).", "HSE06 single point in our DFT code, 3 runs (150 atoms): 504 to 855 s each on 60 vCPUs (Intel Xeon).", "HSE06 single point in our DFT code, 4 runs (150 atoms): 270 to 392 s each on 32 vCPUs (AMD EPYC).", "run in our DFT code that needed a larger machine, 2 runs (150 atoms): 489 to 1,048 s each on 60 vCPUs (Intel Xeon).", "HSE06 single point in our DFT code, 3 runs (150 atoms): 6,033 to 8,916 s each on 60 vCPUs (Intel Xeon).", "r²SCAN relaxation in our DFT code, 6 runs (300 atoms): 477 to 826 s each on 32 vCPUs (AMD EPYC).", "run in our DFT code that needed a larger machine (300 atoms): 1,319 s on 32 vCPUs (AMD EPYC).", "r²SCAN single point in our DFT code (300 atoms): 1,077 s on 60 vCPUs (Intel Xeon).", "r²SCAN band edges of a bulk crystal in our DFT code, 2 runs (2 atoms): 6 to 7 s each on 16 vCPUs (AMD EPYC).", "HSE06 band edges of a bulk crystal in our DFT code (2 atoms): 11 s on 16 vCPUs (AMD EPYC)."]}